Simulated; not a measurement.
{"formula": "La2MnScS5", "space_group": "Cmc2_1", "property": "band gap", "method": {"name": "HSE06, without phonons or spin–orbit coupling", "program": "dft", "known_error": "In our tests HSE06 left no gap in two magnets that are measured to have one of about 1 eV or more."}, "notes": ["The calculation keeps the crystal's symmetry, so it could miss a gap that needs orbitals or charges to order, or atoms to pair.", "The remaining notes are on the crystal's structure and ground state.", "Without a U, r²SCAN can turn an insulating sulfide or selenide with moments into a metal, as r²SCAN did GaV₄S₈ in our tests, though most such metals had no gap in HSE06 either.", "r²SCAN can give a metal moments that are too large, or that the real one lacks, and can choose the wrong order."], "structure": {"cell": {"a": 3.927, "b": 16.695, "c": 11.937}, "sites": [["La", "4a", 0, 0.114, 0], ["La", "4a", 0, 0.1338, 0.3771], ["Mn", "4a", 0, 0.4489, 0.2359], ["Sc", "4a", 0, 0.2022, 0.6713], ["S", "4a", 0, 0.0505, 0.6305], ["S", "4a", 0, 0.288, 0.0249], ["S", "4a", 0, 0.3124, 0.3212], ["S", "4a", 0, 0.3561, 0.6845], ["S", "4a", 0, 0.4947, 0.9138]], "relaxed_in": "r²SCAN", "starting_structure": "a calculated one from the Alexandria database"}, "values": {"band_gap_eV": 0.0}, "ground_state": {"method": "r²SCAN", "program": "dft", "energy_above_hull_meV_per_atom": 33, "band_gap_eV": 0.0, "magnetic_order": "antiferromagnetic"}, "run_times": {"this_property": ["HSE06 single point with band energies (36 atoms, 12 k-points, bands at 12 k-points, spin-polarised): 3.7 min on 32 vCPUs (AMD EPYC).", "PBEsol+U single point, 2 runs (36 atoms, 4 k-points, spin-polarised): 23 to 26 s each on 4 vCPUs (AMD EPYC).", "PBEsol+U search for the lowest filling of the orbitals (36 atoms, 4 k-points, spin-polarised, light settings): 46 s on 4 vCPUs (AMD EPYC).", "HSE06 single point with band energies (36 atoms, 12 k-points, bands at 12 k-points, spin-polarised): 37 min on 32 vCPUs (AMD EPYC).", "Together these used 22 vCPU-hours."]}}